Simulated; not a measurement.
{"formula": "BaZnOS", "space_group": "Cmcm", "property": "relaxed structure and ground state", "method": {"name": "r²SCAN+rVV10", "program": "dft", "in_general": "The crystal is relaxed with density functional theory in a plane-wave PAW code, using r²SCAN+rVV10, with spin. That is r²SCAN, a meta-GGA functional, with the nonlocal rVV10 term for dispersion forces. DFT starts from a learned potential's guess (PET-MAD or PET-OMat) where that lies near the starting structure, and from the starting structure too where the guess goes far. A few collinear magnetic orders are tried wherever a moment survives, and the relaxation keeps the starting symmetry unless such an order lowers it. All this is at 0 K, for perfectly ordered crystals, without zero-point energy, spin–orbit coupling or a Hubbard U."}, "structure": {"cell": {"a": 3.939, "b": 12.813, "c": 6.09}, "sites": [["Ba", "4c", 0, 0.3931, 0.25], ["Zn", "4c", 0, 0.0981, 0.25], ["O", "4a", 0, 0, 0], ["S", "4c", 0, 0.6932, 0.25]], "relaxed_in": "r²SCAN+rVV10", "starting_structure": "a measured one from the Crystallography Open Database", "before_relaxation": {"space_group": "Cmcm", "cell": {"a": 3.962, "b": 12.854, "c": 6.117}, "sites": [["Ba", "4c", 0, 0.3921, 0.25], ["Zn", "4c", 0, 0.0978, 0.25], ["O", "4a", 0, 0, 0], ["S", "4c", 0, 0.6939, 0.25]]}}, "values": {"volume_Å3_per_atom": 19.21, "density_g_per_cm3": 5.42, "formation_energy_eV_per_atom": -2.096, "cohesive_energy_eV_per_atom": 4.55, "band_gap_eV": 2.61, "least_direct_gap_eV": 2.99, "magnetic_order": "none"}, "measured": ["Measured at 240 K: a = 3.962 Å, b = 12.854 Å and c = 6.117 Å (Broadley et al., Inorganic Chemistry, 2005; COD 4310117). The relaxed volume is 1.3% smaller. In the measured cell, the relaxed fractional coordinates put every atom within 0.02 Å of its measured place."], "notes_on_the_results": {"notes": ["Relaxed BaZnOS: space group Cmcm, 8 atoms in the primitive cell, 19.21 Å³ per atom, 5.42 g/cm³", "Neighbours: Ba has 4 O at 2.84 Å and 4 S (2 at 3.23 and 2 at 3.24 Å) [1 more S at 3.85 Å]. Zn has 2 O at 1.97 Å (101° apart) and 2 S at 2.32 Å [ZnO₂S₂ tetrahedron, angles 101 to 117°]. O has 2 Zn at 1.97 Å (180° apart) and 4 Ba at 2.84 Å. S has 2 Zn at 2.32 Å (117° apart) and 4 Ba (2 at 3.23 and 2 at 3.24 Å). The shortest Ba–Zn distance is 3.28 Å, Ba–Ba 3.94 Å and Zn–Zn 3.94 Å.", "Formation energy: −2.096 eV per atom, from bcc Ba (space group Im-3m), hcp Zn (space group P6_3/mmc), O₂ molecules and orthorhombic S₈ (space group Fddd).", "Magnetism: no moments survive from a start with parallel spins.", "Band gap (r²SCAN+rVV10): 2.61 eV, indirect, from Γ to the zone-boundary point k = (0, 1, 0). The least direct gap is 2.99 eV, at Γ. Here k is in the reciprocal axes of the conventional cell."]}, "run_times": {"this_calculation": ["r²SCAN+rVV10 single point, 2 runs (8 atoms): 7 s (60 k-points, spin-polarised) and 12 s (240 k-points) on 4 vCPUs (Intel Xeon).", "r²SCAN+rVV10 relaxation (8 atoms, 60 k-points, 6 steps): 14 s on 4 vCPUs (Intel Xeon).", "r²SCAN+rVV10 single point with band energies, 2 runs (8 atoms, 60 k-points): 8 s (bands at 8 k-points) and 16 s (bands at 83 k-points) on 4 vCPUs (Intel Xeon).", "Together these used 3.8 vCPU-minutes."]}}